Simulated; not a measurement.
{"formula": "CuGeSiP3", "space_group": "Cm", "property": "surface energy and work function", "of": {"face": "(2 0 -1)", "terminations": ["P, with Cu at 0.35 Å beneath it as cut", "Ge, with P at 0.35 Å beneath it as cut"]}, "method": {"name": "r²SCAN on a slab", "program": "dft", "known_error": "In our r²SCAN tests, work functions were 0.2 eV too low on average and up to 0.7 (37 faces of 16 crystals), and five elements' mean surface energies within 21% of measurement; compounds' are untested."}, "notes": ["The surface stress is rough: in our test on one face of a metal, it went from 0.8 to 1.9 N/m with the mesh and the thickness.", "The cut breaks 8.7 Ge–P (2.36 Å) and 4.3 Cu–P (2.26 Å) bonds per nm², for the two new faces together.", "The slab's two sides differ, so its energy and stress are their means, and any pair of numbers is in the order of the terminations.", "The slab is bare and stoichiometric. A learned potential (PET-OMat) chose its cut and starting positions, from which r²SCAN relaxed it, with its middle held. A reconstruction may have been missed, and no other thickness was tried."], "caution": "Some of these results are doubtful; see the notes after them.", "structure": {"cell": {"a": 12.36, "b": 3.73, "c": 5.319, "beta": 115.37}, "sites": [["Cu", "2a", 0, 0, 0], ["Ge", "2a", 0.3354, 0, 0.3246], ["Si", "2a", 0.6616, 0, 0.6485], ["P", "2a", 0.1611, 0, 0.9029], ["P", "2a", 0.5031, 0, 0.2412], ["P", "2a", 0.8335, 0, 0.5943]], "relaxed_in": "r²SCAN", "starting_structure": "a calculated one from the Open Quantum Materials Database", "slab": {"atoms": 36, "thickness_A": 14.4, "surface_cell": {"a": 6.46, "b": 7.46, "gamma": 106.8}}}, "values": {"mean_surface_energy_J_per_m2": 0.83, "work_function_eV": [5.34, 5.11], "mean_tensile_surface_stress_averaged_over_directions_N_per_m": 1.4, "outer_atoms_move_out_from_slab_middle_A": [{"P": 0.09}, {"Ge": {"least": -0.52, "greatest": 0.26}}]}, "ground_state": {"method": "r²SCAN", "program": "dft", "energy_above_hull_meV_per_atom": 7, "magnetic_order": "none"}, "notes_on_the_results": {"notes": ["Relaxing forms new P–P bonds of 2.23 Å, and doubles the face's cell.", "It moves Ge atoms by up to 1.2 Å, so the values are of a face that has rearranged, and may no longer end as it was cut.", "The remaining notes are on the crystal's structure and ground state.", "The ground state's bands, in r²SCAN, touch or overlap only slightly, and that functional can close a real gap."]}, "run_times": {"this_property": ["The learned potential PET-OMat, first guess at the structure, which DFT may not use (6 atoms): 12 s on 4 vCPUs (Intel Xeon).", "The learned potential PET-OMat, screening and relaxations of candidate slabs, 3 runs (at most 112 atoms): from 30 s (1 face) to 2.9 min (15 faces) on 16 vCPUs, summing to 4.0 min.", "r²SCAN relaxation in a fixed cell (36 atoms, 30 k-points, cell with vacuum, 6 steps): 92 s on 16 vCPUs (Intel Xeon).", "r²SCAN single point (36 atoms, 72 k-points, cell with vacuum): 2.0 min on 16 vCPUs (AMD EPYC).", "r²SCAN single point, 2 runs: 87 s (12 atoms, 1,008 k-points) and 2.1 min (6 atoms, 1,980 k-points) on 4 vCPUs.", "r²SCAN relaxation in a fixed cell (18 atoms, 70 k-points, cell with vacuum, 6 steps): 2.5 min on 4 vCPUs (Intel Xeon).", "r²SCAN relaxation in a fixed cell, 3 runs (cell with vacuum): from 32 s (18 atoms, 70 k-points, 5 steps) to 4.7 min (36 atoms, 30 k-points, 13 steps) on 16 vCPUs (Intel Xeon), summing to 6.1 min.", "r²SCAN single point (18 atoms, 165 k-points, cell with vacuum): 3.9 min on 4 vCPUs (AMD EPYC 7R43).", "r²SCAN single point, 5 runs: from 16 s (18 atoms, 165 k-points, cell with vacuum) to 2.9 min (36 atoms, 72 k-points, cell with vacuum) on 16 vCPUs, summing to 6.3 min.", "Together these used 6.0 vCPU-hours.", "These runs were for 5 cuts of its faces together."]}}